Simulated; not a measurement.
{"formula": "UMoB4", "space_group": "Pbam", "property": "altermagnetism and spin splitting", "method": {"name": "r²SCAN", "program": "dft", "known_error": "Its classing of a given order agreed with a second analysis for all 137 antiferromagnets in our tests, so it is as sure as the calculated order and structure."}, "notes": ["The values leave out spin–orbit coupling.", "The remaining notes are on the crystal's structure and ground state.", "A partly filled 5f shell has several states in r²SCAN, and a calculation can end in one that is up to 0.1 eV per atom above the lowest, with another gap and another ranking of the magnetic orders. In our tests, r²SCAN's volumes for metals with moments on uranium ran from 4% too small to 7% too large.", "The moments on uranium are the spins alone, without the orbital moment, which opposes the spin and is usually as large or larger. The real moments on uranium, and their order, may be quite different, and in many such metals they vanish.", "DFT can miss strong correlation in the 5f bands of uranium, so the real states at the Fermi level may be quite different.", "r²SCAN can give a metal moments that are too large, or that the real one lacks, and can choose the wrong order."], "structure": {"cell": {"a": 5.945, "b": 11.544, "c": 3.692}, "sites": [["U", "4g", 0.1275, 0.1501, 0], ["Mo", "4g", 0.1355, 0.4101, 0], ["B", "4h", 0.0251, 0.6928, 0.5], ["B", "4h", 0.1149, 0.5469, 0.5], ["B", "4h", 0.1333, 0.9674, 0.5], ["B", "4h", 0.2122, 0.8125, 0.5]], "relaxed_in": "r²SCAN", "starting_structure": "a calculated one from the Materials Project"}, "values": {"is_altermagnet": false, "largest_spin_moment_within_a_sphere_μB": 1.46, "best_other_order_less_best_altermagnet_meV_per_magnetic_atom": -33}, "ground_state": {"method": "r²SCAN", "program": "dft", "energy_above_hull_meV_per_atom": 5, "magnetic_order": "antiferromagnetic"}, "notes_on_the_results": {"notes": ["In the calculated order, spins are opposed in all of the U–U pairs at 3.69 Å and in all at 3.76 Å. The real crystal's pattern can be another.", "It isn't an altermagnet, since a translation takes one spin's atoms to the other's, which makes the two spins' bands the same at every k-point. Of the orders that were searched, the best altermagnet lies 33 meV per U higher. That compares the best order of each sort on the structure and k-points of the search's rougher runs, and so leaves out what each gains by relaxing."]}}